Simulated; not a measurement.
{"subject": "A step of wet etching: the Si–C bond of Si(OH)₃–CH₂F, attacked in water by HF, with 3 further water molecules", "context": "The cluster is a free molecule that stands for one site of a low-k film, as made or after a plasma, with no lattice to hold it. The etchant is met in dilute HF. Clusters and etchants are crossed systematically, so this needn't be a workable etch, and one step's rate isn't a film's etch rate.", "cluster_smiles": "O[Si:1](O)(O)[CH2:2]F", "etchant_smiles": "[FH:3]", "numbered_atoms": "1 is the centre, 2 leaves it, and 3 or an atom like it attacks. Protons on N, O, S and halogens are free to move, so the names are of the starting forms.", "total_charge": 0, "method": {"search": "A learned potential (OrbMol-v2), with a correction for the solvent that we fitted to DFT, searched at random for the complexes, intermediates and saddles, with protons passing directly or by way of the other molecules. It kept only paths on which the named etchant breaks the named bond, though a water may bind the centre too, and which leave the cluster's other bonds whole. So an attack by another of the molecules, on another bond or on a capping group may be faster. Most of that search ran on a quicker network that we taught to copy the potential, which then refined the lowest. All structures are closed shells, so no path by way of radicals, or of the solid's own electrons and holes, was searched.", "structures_and_vibrations": "B3LYP-D4 in PySCF, in a C-PCM continuum of water with SMD's radii (but at least 2 Å for metals), then converged the lowest candidates, followed each saddle downhill to both its ends by relaxations in short steps, and gave the vibrations, by differences of its forces. Its basis is def2-SVP on H to F, and def2-TZVP on heavier atoms without the main groups' f functions, with diffuse functions on N, chalcogens and halogens. Every structure, vibration and energy here is from DFT or beyond. ", "energies": "Final energies are single points by PySCF, in the def2-TZVPD basis with density fitting, in SMD's continuum of water at 25 °C, with SMD18's radii for Br and I and at least 2 Å for each metal. Elements past Kr have def2's scalar-relativistic core potentials, and there is no other relativity, no spin–orbit coupling and no counterpoise correction. The second continuum is C-PCM, with 1.2 times the van der Waals radii (1.32 Å for H, and at least 2.4 Å for metals) and no surface tensions. The values in a vacuum are on the same structures. There most ions with two or more negative charges don't bind their last electrons, which only the basis holds in. CCSD(T) is a composite estimate of its basis limit in a vacuum, with ωB97M-V's solvation energy added: Hartree–Fock in quadruple zeta, MP2's correlation extrapolated from triple and quadruple zeta (both by PySCF), and Psi4's DLPNO-CCSD(T) less its local MP2 in triple zeta, with its normal cut-offs, but for a tight one on pairs and looser ones on triples. The bases are jun-cc-pV(n+d)Z for H, B to F and Al to Cl, cc-pwCVnZ for the d block, and aug-cc-pwCVnZ less its highest diffuse shell for the heavier p block, with core potentials from Cu on. The d block's outer cores and the heavier p block's d shells are correlated, and other cores are frozen. On 14 small reactions of ours, the local approximation was 0.014 eV (0.6% of their mean size) from canonical CCSD(T) on average, and at most 0.04 eV (3%), and bound every complex a little too weakly.", "charges_and_bond_orders": "Charges, Wiberg's bond orders (both in intrinsic atomic orbitals) and frontier levels are ωB97M-V's in SMD. Atoms are numbered by their lines in that point's own structure, and angles are in degrees.", "free_energies": "A free energy adds to each method's energy the zero-point and thermal terms of a rigid rotor and harmonic oscillator, with Grimme's free-rotor entropy for soft modes, at 1 mol/L. Each state is the lowest arrangement that was found for it, with no symmetry number or entropy of conformers, so values are for one bond. Changes of conformer and of hydrogen bonds, the moves of protons away from an intermediate's centre or within the reactants' and products' complexes, and a metal's uptake of water are all taken to be fast.", "barriers_and_rates": "The barrier is the largest rise in free energy along the path, from the separate reactants, their complex, or any intermediate that is reached before that rise's top. B3LYP-D4, with estimated thermal terms, judges which minima off the path are so reached. But where such a minimum seemed deep enough to raise the barrier, and its way in lay within about 30 kJ/mol of that top, ωB97M-V at 25 °C settles it for all methods. Every method's barrier is along the path that is lowest by ωB97M-V, which needn't be its own lowest. Rates are Eyring's, with no tunnelling or recrossing. The continuum is that of pure water at 25 °C at every temperature, which is a rough stand-in for a hot or concentrated bath, and its own entropy is counted in the energy. Bringing molecules together costs a gas's entropy here, so a barrier from the separate reactants probably grows too fast with temperature, by roughly 15 kJ/mol in 100 K, and these rates give no reliable activation energy."}, "known_errors": "These calculations missed their check against measurements, in every method. On 31 measured rates of molecules in water, ωB97M-V's barriers are 13 kJ/mol (17%) off on average, which is over a hundredfold in rate. It orders 49 of 53 clearly different pairs of molecules' rates rightly, but its differences are about as far off as the measured ones are large. Against 19 etch rates of Si, Ge and their compounds, each taken as one site's barrier, it's 27 kJ/mol (30%) off, and orders only 16 of 21 clear pairs rightly, so it doesn't predict selectivities. Its 22 activation energies are 30 kJ/mol (51%) too low on average. No molecule tested an oxidation, fluoride's attack on Si, or any bond of Si or Ge but Si–O, and nothing tested HfO₂, ZrO₂, a low-k film or any III–V compound but AlN. In our own tests, three new searches in place of the one, with an earlier and less thorough way of following them up, moved 102 barriers by 4 kJ/mol (6%) on average, 13 of them by over 10, and by at most 26. Converging and vibrating the structures again in a triple-zeta basis on every atom moved 21 smaller cases' barriers by 1.2 kJ/mol (1.4%) on average, and by at most 4. The forces leave out the grid's response. Adding it, on a finer grid, moved 34 structures' free energies by 0.3 kJ/mol on average (0.4% of a typical barrier), and by at most 3.", "separate_reactants": {"about": "The zero of every level is the cluster alone at 1 mol/L, and the etchant together with its waters at 1 mol/L, each in the continuum.", "cluster": {"centre": "Si2", "centre's_charge": 1.86, "centre's_neighbours": [{"atoms": "Si2–C5", "group": "CH₂(F), which leaves", "length_ang": 1.875, "bond_order": 0.74, "charge": -0.39}, {"atoms": "Si2–O1", "group": "OH", "length_ang": 1.636, "bond_order": 0.77, "charge": -0.91, "hydrogen_bonds_accepted": 0, "angle_from_the_leaving_atom": 106}, {"atoms": "Si2–O3", "group": "OH", "length_ang": 1.642, "bond_order": 0.74, "charge": -0.92, "hydrogen_bonds_accepted": 0, "angle_from_the_leaving_atom": 109}, {"atoms": "Si2–O4", "group": "OH", "length_ang": 1.639, "bond_order": 0.75, "charge": -0.92, "hydrogen_bonds_accepted": 0, "angle_from_the_leaving_atom": 113}], "highest_filled_eV": -10.882, "lowest_empty_eV": 0.704}, "etchant_with_its_waters": {"molecules": "HF + 3 H₂O", "highest_filled_eV": -11.694}}, "mechanism": "associative: the centre takes a new group, and the bond breaks afterwards", "lowest_path_found": [{"point": "the reactants' complex", "molecules": "SiCH₅O₃F + HF + 3 H₂O", "free_energy_at_25_C_kJ_per_mol": {"ωB97M-V": 17.2, "PBE0-D3(BJ)": 11.7, "r²SCAN-D4": 10.2, "LC-ωPBE-D3(BJ)": 16.9, "CCSD(T)": 20.5, "ωB97M-V in C-PCM": 17.3}, "energy_without_thermal_terms_by_ωB97M-V_kJ_per_mol": -36.8, "centre": "Si2", "centre's_charge": 1.83, "centre's_neighbours": [{"atoms": "Si2–C5", "group": "CH₂(F), which leaves", "length_ang": 1.876, "bond_order": 0.76, "charge": -0.38}, {"atoms": "Si2–O1", "group": "OH", "length_ang": 1.632, "bond_order": 0.8, "charge": -0.93, "hydrogen_bonds_accepted": 0, "angle_from_the_leaving_atom": 108}, {"atoms": "Si2–O3", "group": "OH", "length_ang": 1.626, "bond_order": 0.79, "charge": -0.93, "hydrogen_bonds_accepted": 0, "angle_from_the_leaving_atom": 107}, {"atoms": "Si2–O4", "group": "OH", "length_ang": 1.659, "bond_order": 0.7, "charge": -0.89, "hydrogen_bonds_accepted": 1, "angle_from_the_leaving_atom": 110}]}, {"point": "saddle 1", "what": "Between the two ends of its descents, Si2–F7 forms and H22 moves from F7 to O8.", "unstable_mode_per_cm": "216i", "that_mode_mostly_changes": ["Si2–F7", "F7–H22", "O8–H22"], "free_energy_at_25_C_kJ_per_mol": {"ωB97M-V": 54.3, "PBE0-D3(BJ)": 55.7, "r²SCAN-D4": 46.8, "LC-ωPBE-D3(BJ)": 59.3, "CCSD(T)": 61.0, "ωB97M-V in C-PCM": 56.8}, "energy_without_thermal_terms_by_ωB97M-V_kJ_per_mol": -3.4, "centre": "Si2", "centre's_charge": 1.82, "centre's_neighbours": [{"atoms": "Si2–C5", "group": "CH₂(F), which leaves", "length_ang": 1.887, "bond_order": 0.75, "charge": -0.38}, {"atoms": "Si2–O1", "group": "OH", "length_ang": 1.664, "bond_order": 0.71, "charge": -0.88, "hydrogen_bonds_accepted": 1, "angle_from_the_leaving_atom": 117}, {"atoms": "Si2–O3", "group": "OH", "length_ang": 1.674, "bond_order": 0.71, "charge": -0.93, "hydrogen_bonds_accepted": 0, "angle_from_the_leaving_atom": 103}, {"atoms": "Si2–O4", "group": "OH", "length_ang": 1.662, "bond_order": 0.71, "charge": -0.88, "hydrogen_bonds_accepted": 1, "angle_from_the_leaving_atom": 118}, {"atoms": "Si2–F7", "group": "F", "length_ang": 2.331, "bond_order": 0.15, "charge": -0.61, "hydrogen_bonds_accepted": 1, "angle_from_the_leaving_atom": 73}], "other_changing_bonds": [{"atoms": "F7–H22", "length_ang": 1.174, "bond_order": 0.38}, {"atoms": "O8–H22", "length_ang": 1.176, "bond_order": 0.45}]}, {"point": "intermediate 1", "what": "an adduct", "molecules": "SiCH₅O₃F₂⁻ + H₃O⁺ + 2 H₂O", "free_energy_at_25_C_kJ_per_mol": {"ωB97M-V": 30.0, "PBE0-D3(BJ)": 28.4, "r²SCAN-D4": 19.3, "LC-ωPBE-D3(BJ)": 32.4, "CCSD(T)": 34.3, "ωB97M-V in C-PCM": 31.4}, "energy_without_thermal_terms_by_ωB97M-V_kJ_per_mol": -39.7, "centre": "Si2", "centre's_charge": 1.82, "centre's_neighbours": [{"atoms": "Si2–C5", "group": "CH₂(F), which leaves", "length_ang": 1.903, "bond_order": 0.72, "charge": -0.38}, {"atoms": "Si2–O1", "group": "OH", "length_ang": 1.779, "bond_order": 0.52, "charge": -0.84, "hydrogen_bonds_accepted": 1, "angle_from_the_leaving_atom": 94}, {"atoms": "Si2–O3", "group": "OH", "length_ang": 1.692, "bond_order": 0.67, "charge": -0.88, "hydrogen_bonds_accepted": 1, "angle_from_the_leaving_atom": 119}, {"atoms": "Si2–O4", "group": "OH", "length_ang": 1.691, "bond_order": 0.68, "charge": -0.88, "hydrogen_bonds_accepted": 1, "angle_from_the_leaving_atom": 124}, {"atoms": "Si2–F7", "group": "F", "length_ang": 1.753, "bond_order": 0.46, "charge": -0.66, "hydrogen_bonds_accepted": 0, "angle_from_the_leaving_atom": 86}]}, {"point": "saddle 2", "what": "Between the two ends of its descents, Si2–C5 breaks and H19 moves from O9 to C5.", "unstable_mode_per_cm": "874i", "that_mode_mostly_changes": ["C5–H19", "O9–H19"], "free_energy_at_25_C_kJ_per_mol": {"ωB97M-V": 147.7, "PBE0-D3(BJ)": 148.0, "r²SCAN-D4": 132.5, "LC-ωPBE-D3(BJ)": 156.9, "CCSD(T)": 156.0, "ωB97M-V in C-PCM": 150.2}, "energy_without_thermal_terms_by_ωB97M-V_kJ_per_mol": 88.9, "centre": "Si2", "centre's_charge": 1.91, "centre's_neighbours": [{"atoms": "Si2–C5", "group": "CH₂(F), which leaves", "length_ang": 2.418, "bond_order": 0.29, "charge": -0.42}, {"atoms": "Si2–O1", "group": "OH", "length_ang": 1.648, "bond_order": 0.75, "charge": -0.91, "hydrogen_bonds_accepted": 0, "angle_from_the_leaving_atom": 82}, {"atoms": "Si2–O3", "group": "OH", "length_ang": 1.661, "bond_order": 0.7, "charge": -0.9, "hydrogen_bonds_accepted": 0, "angle_from_the_leaving_atom": 93}, {"atoms": "Si2–O4", "group": "OH", "length_ang": 1.664, "bond_order": 0.7, "charge": -0.88, "hydrogen_bonds_accepted": 1, "angle_from_the_leaving_atom": 81}, {"atoms": "Si2–F7", "group": "F", "length_ang": 1.671, "bond_order": 0.54, "charge": -0.63, "hydrogen_bonds_accepted": 0, "angle_from_the_leaving_atom": 171}], "other_changing_bonds": [{"atoms": "C5–H19", "length_ang": 1.504, "bond_order": 0.33}, {"atoms": "O9–H19", "length_ang": 1.153, "bond_order": 0.48}]}, {"point": "the products' complex", "molecules": "SiH₃O₃F + CH₃F + 3 H₂O", "free_energy_at_25_C_kJ_per_mol": {"ωB97M-V": -111.8, "PBE0-D3(BJ)": -104.9, "r²SCAN-D4": -115.1, "LC-ωPBE-D3(BJ)": -102.4, "CCSD(T)": -118.5, "ωB97M-V in C-PCM": -112.4}, "energy_without_thermal_terms_by_ωB97M-V_kJ_per_mol": -166.6, "centre": "Si2", "centre's_charge": 2.0, "centre's_neighbours": [{"atoms": "Si2–C5", "group": "CH₃(F), which leaves", "length_ang": 4.02, "bond_order": 0, "charge": -0.11}, {"atoms": "Si2–O1", "group": "OH", "length_ang": 1.633, "bond_order": 0.75, "charge": -0.92, "hydrogen_bonds_accepted": 0}, {"atoms": "Si2–O3", "group": "OH", "length_ang": 1.622, "bond_order": 0.78, "charge": -0.94, "hydrogen_bonds_accepted": 0}, {"atoms": "Si2–O4", "group": "OH", "length_ang": 1.615, "bond_order": 0.8, "charge": -0.95, "hydrogen_bonds_accepted": 0}, {"atoms": "Si2–F7", "group": "F", "length_ang": 1.61, "bond_order": 0.61, "charge": -0.59, "hydrogen_bonds_accepted": 0}]}], "barrier": {"at_25_C_kJ_per_mol": {"ωB97M-V": 147.7, "PBE0-D3(BJ)": 148.0, "r²SCAN-D4": 132.5, "LC-ωPBE-D3(BJ)": 156.9, "CCSD(T)": 156.0, "ωB97M-V in C-PCM": 150.2}, "range_over_the_methods_kJ_per_mol": 24.4, "that_range_as_percent_of_ωB97M-V's_barrier": 17, "by_ωB97M-V_it_runs": "from the separate reactants to saddle 2", "its_parts_by_ωB97M-V_kJ_per_mol": {"energy_in_a_vacuum": 71.0, "the_continuum": 17.9, "zero_point_energy": 5.5, "thermal_enthalpy": -2.8, "minus_T_times_entropy": 56.1}, "the_same_rise_by_the_structures'_B3LYP-D4_kJ_per_mol": 166.8}, "rates": [{"celsius": 25, "barrier_by_ωB97M-V_kJ_per_mol": 147.7, "log10_of_the_rate_per_second_with_1_mol_per_L_of_etchant": {"ωB97M-V": -13.1, "PBE0-D3(BJ)": -13.1, "r²SCAN-D4": -10.4, "LC-ωPBE-D3(BJ)": -14.7, "CCSD(T)": -14.5, "ωB97M-V in C-PCM": -13.5}, "log10_of_the_dilute_rate_constant_from_the_separate_reactants_by_ωB97M-V_L_per_mol_s": -13.1}, {"celsius": 80, "barrier_by_ωB97M-V_kJ_per_mol": 158.5, "log10_of_the_rate_per_second_with_1_mol_per_L_of_etchant": {"ωB97M-V": -10.6, "PBE0-D3(BJ)": -10.6, "r²SCAN-D4": -8.3, "LC-ωPBE-D3(BJ)": -11.9, "CCSD(T)": -11.8, "ωB97M-V in C-PCM": -10.9}}], "another_path": {"mechanism": "associative: the centre takes a new group, and the bond breaks afterwards", "points": ["the reactants' complex", {"point": "saddle 3", "what": "Between the two ends of its descents, Si2–F7 forms, H16 moves from F7 to O10, H17 moves from O8 to O4 and H22 moves from O10 to O8.", "unstable_mode_per_cm": "190i", "that_mode_mostly_changes": ["Si2–F7", "F7–H16", "O10–H16"], "free_energy_at_25_C_kJ_per_mol": {"ωB97M-V": 67.2, "PBE0-D3(BJ)": 71.2, "r²SCAN-D4": 61.6, "LC-ωPBE-D3(BJ)": 72.2, "CCSD(T)": 74.3, "ωB97M-V in C-PCM": 75.7}, "energy_without_thermal_terms_by_ωB97M-V_kJ_per_mol": 8.6, "centre": "Si2", "centre's_charge": 1.8, "centre's_neighbours": [{"atoms": "Si2–C5", "group": "CH₂(F), which leaves", "length_ang": 1.894, "bond_order": 0.73, "charge": -0.38}, {"atoms": "Si2–O1", "group": "OH", "length_ang": 1.695, "bond_order": 0.67, "charge": -0.96, "hydrogen_bonds_accepted": 0, "angle_from_the_leaving_atom": 102}, {"atoms": "Si2–O3", "group": "OH", "length_ang": 1.666, "bond_order": 0.73, "charge": -0.92, "hydrogen_bonds_accepted": 0, "angle_from_the_leaving_atom": 117}, {"atoms": "Si2–O4", "group": "OH", "length_ang": 1.675, "bond_order": 0.7, "charge": -0.89, "hydrogen_bonds_accepted": 1, "angle_from_the_leaving_atom": 117}, {"atoms": "Si2–F7", "group": "F", "length_ang": 2.11, "bond_order": 0.23, "charge": -0.6, "hydrogen_bonds_accepted": 1, "angle_from_the_leaving_atom": 77}], "other_changing_bonds": [{"atoms": "F7–H16", "length_ang": 1.24, "bond_order": 0.32}, {"atoms": "O8–H22", "length_ang": 1.536, "bond_order": 0.19}, {"atoms": "O10–H16", "length_ang": 1.122, "bond_order": 0.51}, {"atoms": "O10–H22", "length_ang": 1.03, "bond_order": 0.64}]}, {"point": "intermediate 2", "what": "an adduct", "molecules": "SiCH₆O₃F₂ + 3 H₂O", "free_energy_at_25_C_kJ_per_mol": {"ωB97M-V": 13.8, "PBE0-D3(BJ)": 19.4, "r²SCAN-D4": 12.5, "LC-ωPBE-D3(BJ)": 18.3, "CCSD(T)": 15.2, "ωB97M-V in C-PCM": 15.4}, "energy_without_thermal_terms_by_ωB97M-V_kJ_per_mol": -50.6, "centre": "Si2", "centre's_charge": 1.82, "centre's_neighbours": [{"atoms": "Si2–C5", "group": "CH₂(F), which leaves", "length_ang": 1.896, "bond_order": 0.73, "charge": -0.38}, {"atoms": "Si2–O1", "group": "OH₂", "length_ang": 1.88, "bond_order": 0.41, "charge": -0.72, "hydrogen_bonds_accepted": 0, "angle_from_the_leaving_atom": 92}, {"atoms": "Si2–O3", "group": "OH", "length_ang": 1.682, "bond_order": 0.69, "charge": -0.88, "hydrogen_bonds_accepted": 1, "angle_from_the_leaving_atom": 118}, {"atoms": "Si2–O4", "group": "OH", "length_ang": 1.668, "bond_order": 0.73, "charge": -0.92, "hydrogen_bonds_accepted": 0, "angle_from_the_leaving_atom": 122}, {"atoms": "Si2–F7", "group": "F", "length_ang": 1.719, "bond_order": 0.49, "charge": -0.65, "hydrogen_bonds_accepted": 0, "angle_from_the_leaving_atom": 89}]}, {"point": "saddle 4", "what": "Between the two ends of its descents, Si2–C5 breaks and H18 moves from O1 to C5.", "unstable_mode_per_cm": "942i", "that_mode_mostly_changes": ["C5–H18"], "free_energy_at_25_C_kJ_per_mol": {"ωB97M-V": 148.6, "PBE0-D3(BJ)": 153.5, "r²SCAN-D4": 136.3, "LC-ωPBE-D3(BJ)": 157.9, "CCSD(T)": 159.6, "ωB97M-V in C-PCM": 156.4}, "energy_without_thermal_terms_by_ωB97M-V_kJ_per_mol": 91.7, "centre": "Si2", "centre's_charge": 1.88, "centre's_neighbours": [{"atoms": "Si2–C5", "group": "CH₂(F), which leaves", "length_ang": 2.361, "bond_order": 0.3, "charge": -0.42}, {"atoms": "Si2–O1", "group": "OH", "length_ang": 1.652, "bond_order": 0.73, "charge": -0.93, "hydrogen_bonds_accepted": 0, "angle_from_the_leaving_atom": 85}, {"atoms": "Si2–O3", "group": "OH", "length_ang": 1.662, "bond_order": 0.72, "charge": -0.91, "hydrogen_bonds_accepted": 0, "angle_from_the_leaving_atom": 88}, {"atoms": "Si2–O4", "group": "OH", "length_ang": 1.662, "bond_order": 0.71, "charge": -0.92, "hydrogen_bonds_accepted": 0, "angle_from_the_leaving_atom": 83}, {"atoms": "Si2–F7", "group": "F", "length_ang": 1.682, "bond_order": 0.53, "charge": -0.64, "hydrogen_bonds_accepted": 0, "angle_from_the_leaving_atom": 179}], "other_changing_bonds": [{"atoms": "C5–H18", "length_ang": 1.52, "bond_order": 0.31}]}, "the products' complex"], "barrier_at_25_C_kJ_per_mol": {"ωB97M-V": 148.6, "PBE0-D3(BJ)": 153.5, "r²SCAN-D4": 136.3, "LC-ωPBE-D3(BJ)": 157.9, "CCSD(T)": 159.6, "ωB97M-V in C-PCM": 156.4}}, "net_reaction": {"about": "That bond's reaction with the neutral reagent, between separate molecules in the continuum with no explicit water, each at 1 mol/L but for water, which is pure. Against eight measured equilibria, ωB97M-V's net reactions are 28 kJ/mol (109%) too favourable for the four in which HF replaces a borate's OH, and 6 (47%) off on average for the rest. Against the NBS tables (Wagman et al., J. Phys. Chem. Ref. Data 11, Suppl. 2, 1982), ωB97M-V in SMD hydrates a lone HF 14 kJ/mol (43%) too weakly, and a water 4 kJ/mol (16%) too strongly, which by itself makes the side with HF too high.", "smiles": "F + O[Si](O)(O)CF >> CF + O[Si](O)(O)F", "free_energy_at_25_C_kJ_per_mol": {"ωB97M-V": -156.1, "PBE0-D3(BJ)": -150.4, "r²SCAN-D4": -161.5, "LC-ωPBE-D3(BJ)": -151.7, "CCSD(T)": -159.1, "ωB97M-V in C-PCM": -160.0}, "energy_without_thermal_terms_by_ωB97M-V_kJ_per_mol": -153.1}, "starts_in_the_search": 7477, "series": ["Si(OH)₃ bound to an organic group, in which what changes is the group that leaves", "Si(OH)₃–CH₂F with each etchant"], "structures_ang": {"the separate cluster": ["O 1.624 0.644 -0.547", "Si 0.092 0.082 -0.431", "O -0.159 -1.350 -1.194", "O -0.891 1.176 -1.152", "C -0.246 -0.119 1.402", "F -0.070 1.118 2.080", "H 1.979 0.922 -1.405", "H 0.346 -2.134 -0.927", "H -1.829 0.965 -1.280", "H -1.281 -0.452 1.587", "H 0.435 -0.851 1.867"], "the reactants' complex": ["O 0.858 -1.515 0.845", "Si -0.633 -1.274 0.227", "O -1.412 0.026 0.817", "O -0.555 -1.065 -1.418", "C -1.679 -2.773 0.648", "F -1.209 -3.913 -0.064", "F 2.810 0.059 -0.025", "O -0.053 2.192 1.750", "O 1.627 2.069 -0.402", "O -0.107 1.508 -2.352", "H 1.617 -0.965 0.530", "H -0.922 0.808 1.172", "H 0.286 1.483 -3.238", "H -2.735 -2.624 0.370", "H -1.637 -3.017 1.722", "H -0.069 -1.719 -1.944", "H 0.377 2.056 2.610", "H -0.589 2.995 1.857", "H 1.046 2.198 0.390", "H 1.000 1.908 -1.166", "H -0.301 0.569 -2.126", "H 2.279 0.993 -0.205"], "saddle 1": ["O -0.850 -1.354 0.203", "Si 0.006 -0.809 -1.115", "O 0.678 -2.219 -1.716", "O 1.366 0.039 -0.676", "C -1.002 -0.151 -2.569", "F -0.915 -1.047 -3.680", "F -0.967 1.186 -0.401", "O -0.498 1.919 1.780", "O -1.101 -0.436 2.799", "O 2.095 1.828 1.304", "H -0.860 -2.322 0.275", "H 0.381 -2.497 -2.595", "H 1.904 1.168 0.596", "H -0.634 0.824 -2.915", "H -2.068 -0.058 -2.320", "H 2.190 -0.400 -0.940", "H -0.711 1.102 2.324", "H 0.504 1.972 1.764", "H -0.411 -0.846 3.344", "H -0.994 -0.833 1.902", "H 2.639 1.357 1.953", "H -0.752 1.575 0.685"], "intermediate 1": ["O -0.115 0.642 1.062", "Si 0.491 -0.974 0.630", "O -0.939 -1.343 -0.196", "O 1.721 -0.217 -0.249", "C 0.669 -1.533 2.441", "F 0.109 -0.631 3.399", "F 1.163 -2.536 0.202", "O 1.481 2.046 -1.757", "O -2.307 0.375 -1.800", "O -0.869 2.212 -0.669", "H -0.570 1.559 0.148", "H -0.934 -2.230 -0.586", "H 1.644 1.206 -1.255", "H 1.730 -1.658 2.710", "H 0.165 -2.499 2.597", "H 2.307 -0.849 -0.690", "H 1.507 1.797 -2.694", "H -0.015 2.272 -1.214", "H -3.248 0.376 -1.564", "H -1.887 -0.314 -1.221", "H -1.505 1.622 -1.197", "H -0.597 0.679 1.902"], "saddle 2": ["O -0.457 1.137 2.853", "Si -0.042 1.367 1.274", "O -1.260 1.873 0.265", "O 1.341 0.732 0.601", "C -0.725 -0.947 1.113", "F -1.909 -1.045 1.939", "F 0.619 2.876 1.553", "O 0.339 -0.920 -2.907", "O -1.519 -0.188 -1.285", "O 2.051 -1.469 -0.901", "H -1.049 0.394 3.048", "H -1.328 2.837 0.170", "H 2.069 1.370 0.522", "H 0.126 -1.115 1.789", "H -0.737 -1.859 0.487", "H -0.807 -0.463 -1.970", "H 1.039 -1.188 -2.253", "H 0.109 -1.729 -3.392", "H -1.099 -0.383 -0.229", "H -1.576 0.790 -1.265", "H 2.996 -1.365 -1.091", "H 1.820 -0.706 -0.321"], "the products' complex": ["O 1.627 1.845 1.710", "Si 1.369 1.890 0.099", "O -0.140 2.292 -0.339", "O 1.905 0.529 -0.586", "C 0.455 -1.723 1.606", "F -0.013 -0.506 2.174", "F 2.264 3.138 -0.383", "O -1.835 -1.115 -1.691", "O 0.611 -0.429 -2.671", "O -2.057 0.576 0.498", "H 1.237 1.093 2.187", "H -0.892 1.709 -0.058", "H 1.437 0.160 -1.393", "H 1.551 -1.716 1.663", "H 0.029 -2.547 2.193", "H -0.275 -0.730 -2.339", "H -1.971 -0.562 -0.888", "H -1.874 -2.030 -1.376", "H 0.114 -1.756 0.564", "H 1.028 -1.221 -3.045", "H -1.653 0.180 1.291", "H -2.917 0.924 0.784"], "saddle 3": ["O -0.496 2.236 -0.017", "Si 0.503 0.871 -0.132", "O 0.625 0.827 -1.793", "O -0.475 -0.277 0.596", "C 2.040 1.412 0.834", "F 1.900 2.690 1.448", "F 1.796 -0.783 -0.344", "O -1.335 -2.435 -0.808", "O -2.453 1.230 1.818", "O 1.058 -2.591 -1.670", "H -1.187 2.202 0.668", "H 0.043 1.475 -2.218", "H -1.256 0.118 1.048", "H 2.921 1.472 0.178", "H 2.267 0.700 1.642", "H 1.449 -1.743 -1.048", "H -1.123 -1.622 -0.276", "H -1.978 -2.150 -1.476", "H -3.385 1.155 1.558", "H -2.462 1.277 2.787", "H 1.485 -3.418 -1.389", "H 0.063 -2.647 -1.407"], "intermediate 2": ["O 0.350 0.785 0.538", "Si 1.076 -0.848 -0.047", "O -0.410 -1.192 -0.757", "O 2.172 0.093 -0.879", "C 1.382 -1.425 1.733", "F 0.917 -0.572 2.767", "F 1.773 -2.320 -0.599", "O -1.963 0.700 1.815", "O -1.806 0.589 -2.326", "O -0.221 2.548 -1.311", "H 0.203 1.488 -0.175", "H -0.442 -2.061 -1.185", "H -2.397 -0.158 1.685", "H 2.464 -1.561 1.892", "H 0.899 -2.403 1.889", "H 2.809 -0.419 -1.399", "H -1.881 0.790 2.778", "H 0.507 2.727 -1.927", "H -2.719 0.648 -2.008", "H -1.373 -0.085 -1.748", "H -0.838 1.944 -1.800", "H -0.502 0.733 1.065"], "saddle 4": ["O 0.673 0.705 -0.824", "Si -0.032 -0.769 -1.069", "O -0.722 -1.700 0.121", "O -0.430 -1.169 -2.632", "C -2.056 0.442 -1.164", "F -3.103 -0.528 -0.932", "F 1.401 -1.647 -1.010", "O -1.246 1.103 1.260", "O 3.014 0.653 0.675", "O 0.891 0.300 2.429", "H -1.995 0.801 1.803", "H -1.674 -1.569 0.249", "H 0.177 -1.811 -3.030", "H -1.913 0.488 -2.251", "H -2.508 1.419 -0.912", "H 3.553 1.449 0.807", "H 1.587 0.681 -0.466", "H -1.414 0.725 0.184", "H 3.650 -0.072 0.572", "H 1.687 0.398 1.853", "H 0.843 -0.645 2.640", "H -0.385 0.748 1.700"]}, "run_times": ["search by a learned potential (OrbMol-v2) plus a model of solvation, 3 runs (11 to 22 atoms): 62 to 1,082 s each on 16 vCPUs (AMD EPYC).", "convergence of saddles, with the descents to their ends, by B3LYP-D4 in C-PCM water, in PySCF, 4 runs (22 atoms): 532 to 614 s each on 8 vCPUs (AMD EPYC).", "relaxation of the lowest candidates by B3LYP-D4 in C-PCM water, in PySCF, 4 runs (22 atoms): 238 to 355 s each on 8 vCPUs (AMD EPYC, Intel Xeon).", "vibrations by B3LYP-D4 in C-PCM water, in PySCF, 8 runs (22 atoms): 342 to 595 s each on 16 vCPUs (AMD EPYC, Intel Xeon).", "relaxation of the lowest candidates by B3LYP-D4 in C-PCM water, in PySCF, 5 runs (2 to 11 atoms): 12 to 117 s each on 4 vCPUs (AMD EPYC, Intel Xeon).", "vibrations by B3LYP-D4 in C-PCM water, in PySCF, 5 runs (2 to 11 atoms): 7 to 157 s each on 4 vCPUs (AMD EPYC, Intel Xeon).", "search by a learned potential (OrbMol-v2) plus a model of solvation, 3 runs (2 to 8 atoms): 11 to 142 s each on 4 vCPUs (AMD EPYC).", "def2-TZVPD single points in PySCF, in four functionals in SMD water, and in ωB97M-V also in C-PCM and a vacuum, 13 runs (2 to 22 atoms): 11 to 821 s each on 4 vCPUs (AMD EPYC, Intel Xeon)."]}